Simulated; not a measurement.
{"formula": "CaScAs", "space_group": "I4/mmm", "property": "a calculation that gave no result", "of": {"calculation": "magnetocrystalline anisotropy", "settings": {"functional": "r2SCAN", "self-consistent": false}}, "method": {"name": "magnetocrystalline anisotropy, for the crystal as relaxed in r²SCAN", "program": "dft"}, "notes": ["The remaining notes are on the crystal's structure and ground state.", "r²SCAN can give a metal moments that are too large, or that the real one lacks, and can choose the wrong order."], "caution": "The crystal's structure or ground state is in some doubt; see the notes after the results.", "structure": {"cell": {"a": 4.311, "c": 15.37}, "sites": [["Ca", "4e", 0, 0, 0.1751], ["Sc", "4c", 0, 0.5, 0], ["As", "4e", 0, 0, 0.3732]], "relaxed_in": "r²SCAN", "starting_structure": "a calculated one, made by putting other elements into a structure from the Materials Project or the Crystallography Open Database and relaxing it with the learned potential PET-OMat"}, "ground_state": {"method": "r²SCAN", "program": "dft", "energy_above_hull_meV_per_atom": 14, "magnetic_order": "ferromagnetic", "kind_of_order_is_decided_in_this_method": false}, "notes_on_the_results": {"notes": ["The anisotropy is not settled, since the spins' response to spin–orbit coupling could not be solved.", "The remaining notes are on the crystal's structure and ground state.", "The magnetic order is undecided, since the lowest states are too close to rank with confidence."]}, "run_times": {"this_calculation": ["r²SCAN single point with force-theorem magnetic anisotropy, stopped by an error (6 atoms, 432 k-points, spin-polarised): 20 s on 16 vCPUs (AMD EPYC)."]}}